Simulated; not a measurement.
{"formula": "Ba2LaYSe4", "space_group": "P2/m", "property": "plasma frequency and Fermi velocity", "method": {"name": "r²SCAN+rVV10", "program": "The DFT code and BoltzTraP2 26.3.1", "known_error": "In our tests on 28 metals, its plasma frequencies missed the measured ones by 13% in the median and were mostly too high, most of all in the magnets Fe and FeSn, at 1.7 and 2.6 times the measured."}, "notes": ["BoltzTraP2 interpolated the bands from 5083 irreducible k-points. The sums over the Fermi surface are at 300 K, without spin–orbit coupling. The plasma frequency is Drude's, unscreened. All electrons are taken to have one mean free path λ, which isn't calculated. Correlations that make electrons heavier are left out."], "values": {"plasma_frequency_eV": 3.85, "rms_fermi_velocity_1e5_m_per_s": 6.48, "resistivity_times_mean_free_path_1e-16_ohm_m2": 22.4, "lowest_plasma_frequency_eV": 3.76, "highest_plasma_frequency_eV": 4.0, "resistivity_times_mean_free_path_along_best_axis_1e-16_ohm_m2": 21.0, "resistivity_times_mean_free_path_along_worst_axis_1e-16_ohm_m2": 23.3}, "structure": {"cell": {"a": 7.53, "b": 4.338, "c": 7.773, "beta": 108.7}, "sites": [["Ba", "1a", 0, 0, 0], ["Ba", "1e", 0.5, 0.5, 0], ["La", "1f", 0, 0.5, 0.5], ["Y", "1g", 0.5, 0, 0.5], ["Se", "2m", 0.251, 0, 0.723], ["Se", "2n", 0.2701, 0.5, 0.2823]], "relaxed_in": "r²SCAN+rVV10", "starting_structure": "a calculated one from the Alexandria database"}, "ground_state": {"method": "r²SCAN+rVV10", "program": "dft", "energy_above_hull_meV_per_atom": 28, "magnetic_order": "none"}, "notes_on_the_results": {"notes": ["The plasma frequency is 4.00 eV at 9° from a, 3.79 along b and 3.76 at 9° from the normal to the ab plane, with a root mean square of 3.85. On their own k-mesh, these sums have 0.41 states per eV and atom at the Fermi level.", "The resistivity times λ is 21.0 × 10⁻¹⁶ Ω m² at 9° from the normal to the bc plane, 23.0 along b and 23.3 at 9° from c, with a harmonic mean of 22.4."]}, "run_times": {"this_property": ["r²SCAN+rVV10 single point with band energies, 11 runs (8 atoms, 200 k-points): from 11 s (bands at 100 k-points) to 44 s (bands at 1,744 k-points) on 16 vCPUs (AMD EPYC), summing to 4.6 min.", "BoltzTraP2, band interpolation and Boltzmann transport, 4 runs (8 atoms, 4 bands): from 4 s (100 irreducible k-points) to 14 s (1,744 irreducible k-points) on 4 vCPUs (AMD EPYC), summing to 29 s.", "BoltzTraP2, band interpolation and Boltzmann transport (8 atoms, 4 bands, 5,083 irreducible k-points): 48 s on 32 vCPUs (Intel Xeon).", "Together these used 1.7 vCPU-hours."]}}